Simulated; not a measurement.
{"formula": "Nb4Fe2N", "space_group": "Fd-3m", "property": "relaxed structure and formation energy", "method": {"name": "r²SCAN", "program": "dft", "known_error": "On magnetic metals in our tests, it missed measured formation enthalpies by 0.08 eV per atom and volumes by 2% on average. Its competing phases and elements may have used one too. Put on one zero, their energies agreed within 0.13 meV per atom in nine of ten, but about one magnetic run in fifty ended in another state."}, "notes": ["A learned potential took the relaxation's first steps, and DFT finished it. No distortion of lower symmetry was looked for, except any that an order of spins or orbitals brings, so the crystal may be unstable against one.", "The hull is built from a list of measured and predicted phases of these elements, in the same method. Most of those were relaxed by a learned potential and then loosely by DFT, which in a few left the potential's cell as it was.", "In our tests the cohesive energies of 22 transition metals missed by 0.4 eV per atom on average, and a compound carries its elements' errors in proportion.", "The states at the Fermi level are averaged over about 0.1 eV.", "A label such as Nb1 counts that element's sites, in the structure's order.", "The formation energy is relative to bcc Nb, ferromagnetic bcc Fe and N₂ molecules.", "Our list of phases has no other structure of this formula, so none was compared.", "r²SCAN can give a metal moments that are too large, or that the real one lacks, and can choose the wrong order."], "values": {"formation_energy_eV_per_atom": -0.474, "energy_above_hull_meV_per_atom": 0, "cohesive_energy_eV_per_atom": 6.17, "band_gap_eV": 0.0, "states_at_fermi_level_per_eV_per_atom": 0.63, "unenhanced_sommerfeld_coefficient_mJ_per_K2_per_mol_of_atoms": 1.5, "density_g_per_cm3": 8.28, "volume_Å3_per_atom": 14.25, "magnetic_order": "ferromagnetic", "kind_of_order_is_decided_in_this_method": true, "net_moment_μB_per_formula_unit": 4.82, "dimensions_of_bonding": 3, "is_polar": false, "nearest_neighbours_Å": {"Nb–N": 2.18, "Nb–Fe": 2.52}, "neighbours": {"Nb1": "6 Fe at 2.52 Å and 6 Nb at 3.04 Å [icosahedron]", "Nb2": "2 N at 2.18 Å (143° apart), 4 Fe (2 at 2.79 and 2 at 3.05 Å) and 10 Nb (2 at 3.04, 4 at 3.05 and 4 at 3.11 Å)", "Fe": "9 Nb (3 at 2.52, 3 at 2.79 and 3 at 3.05 Å) and 3 Fe at 2.69 Å [icosahedron]", "N": "6 Nb at 2.18 Å [NNb₆ octahedron]"}, "lowest_mixture_of_other_formulas": [{"formula": "Nb6Fe7", "space_group": "R-3m", "share_of_atoms": 0.531, "formation_energy_eV_per_atom": -0.033, "structure_is_from": "the Materials Project"}, {"formula": "Nb2N", "space_group": "P-31m", "share_of_atoms": 0.429, "formation_energy_eV_per_atom": -1.052, "structure_is_from": "the Materials Project"}, {"formula": "Nb", "share_of_atoms": 0.041}], "energy_above_that_mixture_meV_per_atom": -6}, "structure": {"origin_choice": 2, "cell": {"a": 11.687}, "sites": [["Nb", "16c", 0, 0, 0], ["Nb", "48f", 0.4403, 0.125, 0.125], ["Fe", "32e", 0.2065, 0.2065, 0.2065], ["N", "16d", 0.5, 0.5, 0.5]], "relaxed_in": "r²SCAN", "before_relaxation": {"source": "a calculated one from the Materials Project", "space_group": "Fd-3m", "origin_choice": 2, "cell": {"a": 11.72}, "sites": [["Nb", "16c", 0, 0, 0], ["Nb", "48f", 0.4398, 0.125, 0.125], ["Fe", "32e", 0.2059, 0.2059, 0.2059], ["N", "16d", 0.5, 0.5, 0.5]]}}, "notes_on_the_results": {"notes": ["The relaxed crystal is itself among the listed phases, one from the Materials Project, and the Materials Project or the COD lists a sample in its space group."]}, "run_times": {"relaxation_and_ground_state": ["The learned potential PET-OMat, first guess at the structure, which DFT may not use (28 atoms): 12 s on 4 vCPUs (AMD EPYC).", "r²SCAN single point, 2 runs (28 atoms): 17 s (5×5×5 k-mesh, light settings) and 20 s (3×3×3 k-mesh, spin-polarised) on 4 vCPUs (AMD EPYC).", "r²SCAN single point, 13 runs (spin-polarised): from 12 s (28 atoms, 128 k-points, light settings) to 4.0 min (112 atoms, 32 k-points, light settings) on 16 vCPUs, summing to 14 min.", "r²SCAN relaxation, 2 runs (spin-polarised): 28 s (28 atoms, 5×5×5 k-mesh, 5 steps) and 3.2 min (56 atoms, 64 k-points, 6 steps) on 16 vCPUs (AMD EPYC).", "r²SCAN single point with band energies (28 atoms, 6×6×6 k-mesh, bands at 29 k-points, spin-polarised): 31 s on 16 vCPUs (AMD EPYC).", "Together these used 4.9 vCPU-hours."]}}